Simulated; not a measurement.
{"subject": "InN with C on 1.39% of the In sites (4.5×10²⁰ cm⁻³)", "series": ["Dopants on 1.39% of the In sites of InN (4.5×10²⁰ cm⁻³)", "C on In in InN"], "host": {"name": "InN", "space_group": "P6_3mc", "conventional_vectors_ang": {"a": [1.774, 3.072, 0.0], "b": [1.774, -3.072, 0.0], "c": [0.0, 0.0, -5.722]}, "about": "Its lattice was relaxed beforehand in our DFT code, with r²SCAN.", "conduction_edge_at": "Γ", "valence_edge_at": "Γ"}, "cell": {"about": "One neutral dopant in a periodic cell with the undoped lattice, so the dopants form an ordered array, all of them substitutional, with no pairs, clusters or compensating defects. It doesn't show whether so much can be dissolved, or how much of it would be active in a real sample. In particular, one neutral dopant can't form a negative DX centre by taking another's electron.", "formula": "In71N72C", "nearest_dopants_apart_ang": 12.3, "vectors_ang": [[0.0, 12.289, 0.0], [-10.642, 6.144, 0.0], [0.0, 0.0, 17.166]]}, "structure": {"method": "r²SCAN in VASP 6.6.1 (our patched build), on a k-mesh of 3×3×3, through Γ, with our own optimiser. PBEsol first relaxed 6 starts with no symmetry in a cell of 72 atoms: the dopant on its site, with its neighbours moved out or in, with a bond broken in either of two ways, and shaken. r²SCAN then relaxed the lowest few there, each with the symmetry that it nearly had, and the best once more with no symmetry and a bond stretched. The lowest, and up to three others that might be lower at this concentration, were then relaxed in this cell. A form with less symmetry is taken only if it's lower by about 0.03 eV. In r²SCAN, a dopant whose valence differs from the replaced atom's began with a moment, and unless one is given lost it, or was lower without it. A hybrid's own relaxation, which wasn't run, might trap a carrier that this leaves free.", "site": "In site, beside 4 N", "point_group": "m", "keeps_the_site's_symmetry": false, "dopant's_move_ang": 0.71, "bonds_ang": ["N 1.403", "N 1.420", "N 1.420", "N 3.027"], "the_replaced_atom's_bonds_ang": ["N 2.161", "N 2.161", "N 2.161", "N 2.171"], "atoms_near_the_dopant_ang": ["C 0.000 0.000 0.000", "N 0.000 0.346 1.359", "N -1.232 -0.269 -0.653", "N 1.232 -0.269 -0.653", "In -1.728 -2.468 -0.182", "In 1.728 -2.468 -0.182", "N 0.000 2.881 -0.931", "In -1.763 -0.407 2.554", "In 1.763 -0.407 2.554", "In -1.651 -0.299 -2.977", "In 1.651 -0.299 -2.977", "In 3.398 0.722 -0.181", "In -3.398 0.722 -0.181", "N 0.000 -3.474 -0.911", "N -1.776 -2.469 1.963", "N 1.776 -2.469 1.963", "In 0.000 2.702 2.459", "N 0.000 0.758 -3.788", "N 3.524 0.656 1.958", "N -3.524 0.656 1.958", "In 0.000 2.792 -3.024", "In -1.756 3.775 -0.265", "In 1.756 3.775 -0.265"], "other_forms": [{"energy_over_it_eV": 0.34, "site": "In site, beside 4 N", "point_group": "3m", "keeps_the_site's_symmetry": true, "dopant's_move_ang": 0.59, "bonds_ang": ["N 1.421", "N 1.421", "N 1.421", "N 2.913"]}]}, "lattice_strain": {"method": "r²SCAN in VASP 6.6.1 (our patched build): the doped cell's stress, less the undoped cell's and corrected for the plane waves' cutoff and the forces left on its atoms, over the host's stiffness. This is the strain that would free the cell, to first order, averaged over the dopant's orientations. It includes the free carriers' own effect. The bands below are at the undoped lattice, and the gap's further change is the undoped host's under this strain, in r²SCAN.", "known_error": "Against measured lattices, for 17 dopants in Si, Ge, diamond, GaAs, GaSb and two oxides, the median error in the strain over the dopants' density was 0.25 Å³, or 9%, with every sign right, which passed our check. In those oxides, Nb's in SrTiO₃ was 1% too large, and Sn's in In₂O₃ 37% too small. It has no layered host.", "mean_linear_strain_percent": -0.177, "by_axis_percent": {"across c": -0.094, "along c": -0.343}, "linear_strain_over_the_dopants'_density_ang3": -3.97}, "bands": {"method": "Each method is a self-consistent run in VASP 6.6.1 (our patched build) on the structure above, with a Gaussian smearing of 0.08 eV and no spin–orbit coupling. Our own script unfolds its orbitals by projecting them on the host's Bloch states. A doped cell's band edge is where most of the weight of the host's edge state has gone, so the dopant's own states may lie in the gap beyond it. Where the dopant splits degenerate states, an edge or valley is the mean of those that fold onto one k-point of the cell. Changes are from the same cell with no dopant, and an edge's own shift is against the mean potential at the cores of the host's atoms beyond the dopant's neighbours. A share on an atom is that of the weight within all the atoms' spheres. Carriers count as free where over half of their orbital (or 35%, if that gives a whole number of them) lies on the host's few states nearest the edge, or nearly all on its nearest dozen, and the edge itself holds some. Two filled orbitals that share one such state evenly count as one. The plane waves reach 430 eV, with the PAW files C_GW, In_d_GW and N_GW. The undoped host's Fermi surface for that many carriers comes from fine k-meshes of its primitive cell, in the same method, at 0 K, and gives the rigid bands' values. The unfolded band's shift and slope at one pair of k-points then give the values with the dopant, and those with the same carriers in a uniform background in its place. Those points lie away from the array's Bragg planes, on HSE06's surface for the nearest of 0.5, 1, 2 or 3 carriers in the cell. An ordered array also slows an orbital just by mixing in the host's states that it folds nearby, as a random alloy wouldn't. So the slope is divided by that which the same mixture of up to 14 of the nearest would have in the rigid bands. The Fermi level and the edges keep the array's repulsion between those states, except among nearly level ones, whose mean is taken. The optical mass is ne²/ε₀ωp², with ωp unscreened, so a measured plasma edge lies lower by about √ε∞. It has no enhancement by phonons. None of these functionals has the carriers' dynamical screening, which narrows a real doped crystal's gap, and only the hybrid has part of their exchange. The absorption edge is the lowest vertical transition that the carriers don't block, whether or not it's allowed, with no excitons or band tails. The band that holds no carriers is taken to shift as its edge does. The array folds host states near the conduction edge onto each other, and the dopant's self-consistent potential mixes them. The scattering potential is the root-mean-square matrix element between those that first become nearly level, about 0.90 eV from the edge and 0.37 Å⁻¹ apart, times the cell's volume. Where a second band is nearly level at the same wavevector, the mean includes the element with it too, which may be zero by symmetry. In the Born approximation the rate of scattering between them goes as its square. It isn't a mobility, and says nothing of scattering between other states. It's left out where the dopant mixes them strongly with further levels. Levels are from the doped cell's valence edge, and their ranges are over the k-points that were run. The dopant's own are the states with over a quarter of their weight on it, within the energies that were looked at.", "known_error": "The masses missed our check against measured plasma energies: for 10 pairs of host and dopant, HSE06's median error was 32%, and the meta-GGAs' 19 to 34%. In HSE06, Mo in In₂O₃ got no mass, and counts as a miss. P in Ge was within 1%, Sn in In₂O₃ about 10% too light, C in GaAs 45% too heavy, and Nb in SrTiO₃ 65% too light. Two labs' masses for Al in ZnO themselves differ by a factor of 1.8. The rise of the absorption edge, or of the Fermi level over the valence edge, missed our check: for 10 donors in oxides and GaN, HSE06's was always above the measured one, by a median of 0.24 eV, or 82%, and the meta-GGAs' by 0.23 to 0.29 eV. It had the right order in 39 of the 41 pairs of one lab's samples that differ by over 0.05 eV. The gap's narrowing by carriers missed our check: for Si in β-Ga₂O₃ and Zn in GaAs, HSE06 gave only about 12% of that inferred from measurements, and the meta-GGAs about 5%. In our tests on F in ZnO and Al in Si, a cutoff of 620 eV with finer grids moved the meta-GGAs' change of gap, Fermi level and mass by at most 1%. For Al in 54 atoms of Si, a finer k-mesh moved HSE06's by 3%, 1% and under 1%. The array's shape matters. For 147 dopants in two shapes of cell, scaled to one concentration, r²SCAN's change of gap differed by a median of 0.012 eV (28% of it), and for one in ten by over 0.04 eV, or more than its own size. Between two shapes of cell, for 120 donors and acceptors in r²SCAN, the dopant's effect on the Fermi level differed by a median of 0.006 eV (2% of its depth), and for one in ten by over 0.04 eV (9%). Its effect on the mass differed by under 4% of the mass for nine in ten.", "r²SCAN, a meta-GGA": {"k_mesh": "3×3×3, through Γ", "spin": "It was run without spin.", "outcome": "Each dopant gives 1 free electron to the host's conduction band, or 4.5×10²⁰ cm⁻³.", "undoped_gap_eV": 0.068, "conduction_edge": {"note": "It isn't well defined, since this method nearly closes the host's gap, so that it mixes with a valence state of the same symmetry."}, "valence_edge": {"shift_eV": -0.032, "weight_kept_percent": 83, "on_the_dopant_percent": 0.0}, "free_electrons": {"with_the_dopant": {"fermi_level_above_the_valence_edge_eV": 1.295, "absorption_edge's_rise_eV": 1.326, "optical_mass_in_electron_masses": 0.344, "unscreened_plasma_energy_eV": 1.34}, "undoped_in_a_uniform_background": {"fermi_level_above_the_conduction_edge_eV": 1.255, "absorption_edge's_rise_eV": 1.346, "optical_mass_in_electron_masses": 0.333, "unscreened_plasma_energy_eV": 1.36}, "undoped_with_rigid_bands": {"fermi_level_above_the_conduction_edge_eV": 1.253, "absorption_edge's_rise_eV": 1.353, "optical_mass_in_electron_masses": 0.333, "optical_mass_by_axis": {"across c": 0.344, "along c": 0.314}, "unscreened_plasma_energy_eV": 1.36, "states_at_the_fermi_level_per_eV_cm3": 1.1e+21}, "rigid_bands'_change_with_spin_orbit_coupling": {"fermi_level's_depth_eV": -0.003, "optical_mass_percent": 0}}, "band_at_the_fermi_surface": {"slope_over_the_undoped_band's": 0.97, "with_only_the_seven_nearest_put_down_to_the_array": 0.97, "with_the_array's_own_slowing": 0.96, "weight_kept_percent": 92, "on_the_dopant_percent": 0.4, "on_the_replaced_atom_when_undoped_percent": 0.6}}, "TASK, a meta-GGA made for band gaps": {"k_mesh": "3×3×3, through Γ", "spin": "It was run without spin.", "outcome": "Each dopant gives 1 free electron to the host's conduction band, or 4.5×10²⁰ cm⁻³.", "undoped_gap_eV": 0.585, "gap_change_eV": -0.012, "conduction_edge": {"shift_eV": -0.041, "weight_kept_percent": 86, "on_the_dopant_percent": 0.3, "split_between": [{"shift_eV": -0.266, "weight_percent": 10}, {"shift_eV": -0.041, "weight_percent": 86}]}, "valence_edge": {"shift_eV": -0.029, "weight_kept_percent": 84, "on_the_dopant_percent": 0.0}, "free_electrons": {"with_the_dopant": {"fermi_level_above_the_conduction_edge_eV": 1.138, "fermi_level_above_the_valence_edge_eV": 1.712, "absorption_edge's_rise_eV": 1.229, "optical_mass_in_electron_masses": 0.317, "unscreened_plasma_energy_eV": 1.39}, "undoped_in_a_uniform_background": {"gap_change_eV": -0.024, "fermi_level_above_the_conduction_edge_eV": 1.181, "absorption_edge's_rise_eV": 1.259, "optical_mass_in_electron_masses": 0.307, "unscreened_plasma_energy_eV": 1.41}, "undoped_with_rigid_bands": {"fermi_level_above_the_conduction_edge_eV": 1.173, "absorption_edge's_rise_eV": 1.275, "optical_mass_in_electron_masses": 0.307, "optical_mass_by_axis": {"across c": 0.317, "along c": 0.288}, "unscreened_plasma_energy_eV": 1.41, "states_at_the_fermi_level_per_eV_cm3": 9.7e+20}}, "band_at_the_fermi_surface": {"slope_over_the_undoped_band's": 0.97, "with_only_the_seven_nearest_put_down_to_the_array": 0.97, "with_the_array's_own_slowing": 0.96, "weight_kept_percent": 92, "on_the_dopant_percent": 0.5, "on_the_replaced_atom_when_undoped_percent": 0.5}, "scattering_potential_for_electrons_eV_ang3": 5.0, "impurity_bands_in_the_gap": [{"mean_eV": 0.34, "range_eV": [0.32, 0.36], "filled_percent": 100, "on_the_dopant_percent": 0, "on_its_neighbours_percent": 56, "can_hold_electrons": 2}], "energies_looked_at_eV": [-1.1, 4.1]}, "LAK, a meta-GGA made for gaps and bonding": {"k_mesh": "3×3×3, through Γ", "spin": "It was run without spin.", "outcome": "Each dopant gives 1 free electron to the host's conduction band, or 4.5×10²⁰ cm⁻³.", "undoped_gap_eV": 0.345, "gap_change_eV": -0.051, "conduction_edge": {"shift_eV": -0.077, "weight_kept_percent": 73, "on_the_dopant_percent": 0.4, "split_between": [{"shift_eV": -0.077, "weight_percent": 73}, {"shift_eV": 0.032, "weight_percent": 23}]}, "valence_edge": {"shift_eV": -0.026, "weight_kept_percent": 84, "on_the_dopant_percent": 0.0}, "free_electrons": {"with_the_dopant": {"fermi_level_above_the_conduction_edge_eV": 1.187, "fermi_level_above_the_valence_edge_eV": 1.481, "absorption_edge's_rise_eV": 1.233, "optical_mass_in_electron_masses": 0.336, "unscreened_plasma_energy_eV": 1.35}, "undoped_in_a_uniform_background": {"gap_change_eV": -0.009, "fermi_level_above_the_conduction_edge_eV": 1.181, "absorption_edge's_rise_eV": 1.269, "optical_mass_in_electron_masses": 0.324, "unscreened_plasma_energy_eV": 1.38}, "undoped_with_rigid_bands": {"fermi_level_above_the_conduction_edge_eV": 1.178, "absorption_edge's_rise_eV": 1.274, "optical_mass_in_electron_masses": 0.324, "optical_mass_by_axis": {"across c": 0.334, "along c": 0.307}, "unscreened_plasma_energy_eV": 1.38, "states_at_the_fermi_level_per_eV_cm3": 1e+21}}, "band_at_the_fermi_surface": {"slope_over_the_undoped_band's": 0.97, "with_only_the_seven_nearest_put_down_to_the_array": 0.96, "with_the_array's_own_slowing": 0.96, "weight_kept_percent": 91, "on_the_dopant_percent": 0.5, "on_the_replaced_atom_when_undoped_percent": 0.6}, "scattering_potential_for_electrons_eV_ang3": 5.0}, "no_result": {"HSE06": "It wasn't run in this cell."}, "agreement": "The methods agree on the number of free carriers. At the undoped lattice the gap narrows in TASK and LAK. Against the rigid bands', the optical mass changes by no more than 8% in r²SCAN, TASK and LAK."}, "run_times": ["PBEsol relaxation of a doped cell in VASP, 6 runs (72 atoms): 613 to 1,028 s each on 8 vCPUs (AMD EPYC, Intel Xeon).", "r²SCAN relaxation of a doped cell in VASP, 8 runs (72 to 144 atoms): 2,433 to 13,021 s each on 32 vCPUs (AMD EPYC, Intel Xeon).", "r²SCAN bands of the doped cell in VASP (144 atoms): 6,889 s on 32 vCPUs (Intel Xeon).", "r²SCAN bands of the undoped cell in VASP (144 atoms): 5,051 s on 32 vCPUs (Intel Xeon).", "r²SCAN bands of the undoped cell with carriers in a uniform background in VASP (144 atoms): 3,722 s on 32 vCPUs (AMD EPYC).", "TASK bands of the doped cell in VASP (144 atoms): 5,736 s on 32 vCPUs (AMD EPYC).", "TASK bands of the undoped cell in VASP (144 atoms): 4,731 s on 32 vCPUs (AMD EPYC).", "TASK bands of the undoped cell with carriers in a uniform background in VASP (144 atoms): 4,685 s on 32 vCPUs (AMD EPYC).", "LAK bands of the doped cell in VASP (144 atoms): 6,403 s on 32 vCPUs (Intel Xeon).", "LAK bands of the undoped cell in VASP (144 atoms): 4,636 s on 32 vCPUs (AMD EPYC).", "LAK bands of the undoped cell with carriers in a uniform background in VASP (144 atoms): 4,117 s on 32 vCPUs (Intel Xeon).", "r²SCAN stress of the doped cell in VASP (144 atoms): 13,785 s on 32 vCPUs (AMD EPYC).", "r²SCAN stress of the undoped cell in VASP (144 atoms): 5,098 s on 32 vCPUs (AMD EPYC)."]}